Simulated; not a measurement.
{"formula": "Ba2GdUO6", "space_group": "C2/m", "property": "magnetic ground state among collinear orders", "method": {"name": "r²SCAN+U (U = 1 eV on uranium)", "program": "dft", "known_error": "On oxides and halides of Ce and uranium we have tested it on only two measured magnets, which are too few to give its error."}, "notes": ["The moments are spins alone, and a site's is that within a sphere whose radius is about 0.4 of its atom's shortest bond.", "A label such as O1 counts that element's sites, in the structure's order.", "The values with spin–orbit coupling rest on a further run, with no atom moved and the spins started along c. All the others leave it out. A small change in an actinide's spin doesn't show that the coupling matters little.", "The moments on uranium are the spins alone, without the orbital moment, which opposes the spin and is usually as large or larger. The real moments on uranium, and their order, may be quite different, or they may vanish.", "In our tests on UO₂, CeO₂ and CeF₃, the gap in r²SCAN+U was about 1 to 3 eV too narrow (against the measured gaps in Chen and Kaltsoyannis, J. Phys. Chem. C 126, 11426, 2022; Lukens et al., Chemical Science, 2023; and Itoh et al., Journal of Luminescence, 2009).", "With spin–orbit coupling a gap in r²SCAN+U is usually too narrow, so it needn't be nearer the real one than the gap without."], "caution": "Some of these results are doubtful; see the notes after them.", "structure": {"cell": {"a": 10.7, "b": 6.183, "c": 6.235, "beta": 125.51}, "sites": [["Ba", "4i", 0.2497, 0, 0.7416], ["Gd", "2a", 0, 0, 0], ["U", "2d", 0, 0.5, 0.5], ["O", "4i", 0.2586, 0, 0.1803], ["O", "8j", 0.0433, 0.2567, 0.3018]], "relaxed_in": "r²SCAN+U (U = 1 eV on uranium)", "starting_structure": "a calculated one from the Open Quantum Materials Database"}, "values": {"magnetic_order": "ferromagnetic", "kind_of_order_is_decided_in_this_method": false, "net_moment_μB_per_formula_unit": 8.0, "magnetisation_T": 0.56, "site_moments_μB": {"Gd": 6.84, "U": 0.9, "O1": -0.03, "O2": -0.03}, "with_spin_orbit": {"sizes_of_spin_moments_μB": {"Gd": 6.81, "U": 0.84}, "net_spin_moment_μB_per_formula_unit": 7.92}, "without_it_on_the_same_k_points": {"sizes_of_spin_moments_μB": {"Gd": 6.84, "U": 0.9}, "net_spin_moment_μB_per_formula_unit": 8.0}, "list_of_orders": [{"order": "spins opposed in 2/5 of the U–U pairs at 6.18 Å, all at 6.23 Å and half of the Gd–U pairs at 4.36 Å", "energy_meV_per_magnetic_atom": -0.1}, {"order": "spins opposed in 3/5 of the U–U pairs at 6.18 Å, none at 6.23 Å and half of the Gd–U pairs at 4.36 Å", "energy_meV_per_magnetic_atom": -0.1}, {"order": "parallel spins", "energy_meV_per_magnetic_atom": 0}, {"order": "Gd opposed to U (spins opposed in none of the U–U pairs at 6.18 Å, none at 6.23 Å and all of the Gd–U pairs at 4.36 Å)", "energy_meV_per_magnetic_atom": 0.4}]}, "ground_state": {"method": "r²SCAN+U", "program": "dft", "energy_above_hull_meV_per_atom": 0}, "notes_on_the_results": {"notes": ["By their coarse meshes of k-points, the list's energies can be several meV off.", "The lowest orders that were compared lie within 1 meV per magnetic atom of each other, so in this method the crystal would order only below about 10 K, if at all, unless other pairs of spins couple more strongly.", "The crystal's relaxation began in space group P-1 with 10 atoms in the primitive cell, and ended within 0.03 Å of the higher symmetry of space group C2/m.", "Learned potentials relaxed some other structures of this formula and put them higher, and DFT didn't calculate them, so one may still be lower.", "The magnetic order is undecided, since the lowest states are too close to rank with confidence. One of them has opposed spins and no net moment, and the values are for another.", "No state is clearly lower than this one, of those found from nine collinear starts. The list's distances and energies, per Gd or U atom, are from rougher runs with fewer k-points, on the structure relaxed from parallel spins. With the two compared states relaxed and with the full k-points, the best other state lies 0.1 meV per Gd or U atom lower. That is so slight that parallel spins are shown by convention. The gap depends on the order: in r²SCAN+U and on the same k-points, another state, with opposed spins and no net moment, has a gap that is 0.12 eV wider. The list leaves out further states, from 0.0 up.", "The electrons with a U may settle in several states, and this is the lowest that a search found in this cell."]}}